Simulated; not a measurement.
{"formula": "BeBr2", "space_group": "Ibam", "property": "relaxed structure and ground state", "method": {"name": "AM05", "program": "VASP 6.6.1", "in_general": "The crystal is relaxed with density functional theory in VASP, a plane-wave PAW code, using AM05, a GGA functional, with spin. DFT starts from a learned potential's guess (PET-MAD or PET-OMat) where that lies near the starting structure, and from the starting structure too where the guess goes far. A few collinear magnetic orders are tried wherever a moment survives, and the relaxation keeps the starting symmetry unless such an order lowers it. All this is at 0 K, for perfectly ordered crystals, without zero-point energy, spin–orbit coupling, a Hubbard U or long-range dispersion forces. VASP gives the energies, forces and stresses, and our own optimiser moves the atoms and the cell, with the stress corrected for the finite cutoff."}, "caution": "Some of these results are doubtful; see the notes after them.", "structure": {"cell": {"a": 9.152, "b": 15.998, "c": 5.548}, "sites": [["Be", "4a", 0, 0, 0.25], ["Br", "8j", 0.1307, 0.0747, 0]], "relaxed_in": "AM05", "starting_structure": "a measured one from the Crystallography Open Database", "before_relaxation": {"space_group": "Ibam", "cell": {"a": 5.569, "b": 10.405, "c": 5.543}, "sites": [["Be", "4a", 0, 0, 0.25], ["Br", "8j", 0.2142, 0.115, 0]]}}, "values": {"volume_Å3_per_atom": 67.7, "density_g_per_cm3": 1.38, "formation_energy_eV_per_atom": -1.023, "band_gap_eV": 5.62, "least_direct_gap_eV": 5.62, "magnetic_order": "none"}, "measured": ["The calculation began from the structure of COD 1526850 (Zhurnal Neorganicheskoi Khimii 45, 1619, 2000)."], "notes_on_the_results": {"notes": ["Relaxed BeBr₂: space group Ibam, 6 atoms in the primitive cell, 67.70 Å³ per atom, 1.38 g/cm³", "Neighbours: Be has 4 Br at 2.19 Å [BeBr₄ tetrahedron, angles 101 to 114°]. Br has 2 Be at 2.19 Å (79° apart). The shortest Be–Be distance is 2.77 Å.", "The strongest bonds, judged by their lengths, form chains, and the shortest contact between those is Br–Br at 6.63 Å.", "DFT ends in this structure from a learned potential's guess, which lay near the starting structure.", "Formation energy: −1.023 eV per atom, from hcp Be (space group P6_3/mmc) and solid Br₂ (space group Cmce).", "Magnetism: no moments survive from a start with parallel spins.", "Band gap (AM05): 5.62 eV, direct, at Γ. The valence bands are as high at the zone-boundary point k = (0, 1, 0), to within 0.01 eV. Here k is in the reciprocal axes of the conventional cell."], "on_the_method": {"caveats": ["Its layers, chains or molecules are all but unbound in this functional, so its volume probably depends on where the relaxation stopped."]}}, "run_times": {"this_calculation": ["VASP, AM05 single point (6 atoms, 32 k-points, spin-polarised, light settings): 16 s on 16 vCPUs (Intel Xeon).", "The learned potential PET-OMat, finite-difference Hessian to precondition DFT's relaxation, 5 runs (6 atoms): 8 to 9 s each on 4 vCPUs (AMD EPYC), summing to 43 s.", "VASP, AM05 relaxation, 5 runs (6 atoms): from 3.6 min (48 k-points, 4 steps) to 12 min (16 k-points, 10 steps) on 16 vCPUs, summing to 36 min.", "VASP, AM05 single point with band energies (6 atoms, 24 k-points, bands at 73 k-points): 78 s on 16 vCPUs (AMD EPYC).", "Together these used 10 vCPU-hours."]}}